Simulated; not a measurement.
{"title": "SiH₃(g) + H* → SiH₄(g), at a surface Ge atom next to Si on H-covered Si(001)-2×1", "sort": "abstraction by a radical", "process": "epitaxy on Si from the vapour, or its doping, pretreatment or contamination", "equation": "SiH₃(g) + H* → SiH₄(g)", "surface": "H-covered Si(001)-2×1: rows of dimers, eight to a cell. Each dangling bond bears H. The site is the two atoms of one dimer (Ge and Si), which each bear H. The step takes place at the first of those two atoms. In the equation, * marks a group on the surface.", "molecules": ["the silyl radical"], "series": [{"series": "abstraction by a radical, as the reaction changes (crystal: Si; face: (001)-2×1; cover of the other sites: H; at a surface Ge atom next to Si)", "what_changes": "the reaction", "here": "SiH₃(g) + H* → SiH₄(g)"}, {"series": "abstraction by a radical, as the site's atoms change (reaction: SiH₃(g) + H* → SiH₄(g); crystal: Si; face: (001)-2×1; cover of the other sites: H)", "what_changes": "the site's atoms", "here": "at a surface Ge atom next to Si"}], "method": {"slab": "The slab has 7 atomic layers, and was built at the bulk's r²SCAN+rVV10 lattice constants. Its lowest two layers are held, as is the underside's ending of H. The top's reconstruction and cover were chosen, and weren't tested against others. For this record DFT relaxed all but the 64 held atoms of the slab's 160 (GeSi₁₁₁H₄₈), in a periodic cell of 15.37 by 15.37 Å at 90° (2.36 nm²) that is 27.5 Å high.", "dft": "Plane-wave PAW DFT in our DFT code, with a cutoff of 510 eV (around which the plane waves fade out), the single k-point (0.25, 0.25), Gaussian smearing of 0.02 eV and a dipole correction. Each gas is one molecule in a box, at the same cutoff. Structures were converged on r²SCAN+rVV10's own forces, to 0.03 eV/Å unless a doubt says otherwise, by our optimiser, in which a learned potential only chooses the next point. Each energy is then a single point with a search for lower electronic states, magnetic ones included. The values in HSE06-D3(BJ), rev-vdW-DF2 and RPBE are such single points on r²SCAN+rVV10's structures, and not those methods' own minima or saddles. RPBE has no dispersion term, so can put a state that dispersion binds, as it does a large adsorbed molecule, far too high.", "search": "Paths were searched with the potential PET-MAD (PET-MAD-S 1.6, learned from r²SCAN without spin), with D3(BJ) added. From 1 choice of reacting atoms it relaxed 134 poses with the bonds half made, tried to climb from 19 of them to saddles, and drove the bonds from 10 other starts, and found 18 paths, repeats included. One of the lowest paths was then tried in DFT. A lower path, or another reaction altogether, may exist. Any barrier between the gas and the path's start wasn't searched for in DFT.", "clusters": "A value “on a cluster” is the slab's in HSE06-D3(BJ), plus the named method's less HSE06-D3(BJ)'s on H13GeSi4, which is cut from each structure around the reacting atoms, with H on its 8 cut bonds. A gas is its own cluster. Those runs are our DFT code's, all-electron and scalar-relativistic, with the functionals in x2c-TZVPPall with added diffuse functions, and with no counterpoise correction. CCSD(T) is on restricted Hartree–Fock orbitals, with a frozen core and frozen natural orbitals, in x2c-TZVPPall, and MP2 adds the step to x2c-QZVPPall with diffuse functions, without extrapolating. Whatever the cluster leaves out, such as most of a molecule's binding by dispersion, stays the hybrid's. As a test of the cut, the change from r²SCAN+rVV10 to HSE06-D3(BJ) in the reaction energy differs by 0.03 eV between cluster and slab, or 4% of that value.", "zero_point_terms": "They are harmonic, from the vibrations of 10 atoms at and around the reacting bonds, with all the others held. Each is for r²SCAN+rVV10's own states, and needn't suit a method whose value is between others.", "warnings": "The optimiser's points go through the program's interface for dynamics, which can warn of a trajectory's energy whenever the search jumps to an unrelated structure. A real change of electronic state at a given structure shows against its single point, and is then listed as a doubt."}, "known_errors": ["This sort of step missed our check against measurements. Against 3 measured activation energies for an H atom to take hydrogen from silicon or diamond, with zero-point terms added and the lowest of our mechanisms for each, r²SCAN+rVV10 was off by 0.15 eV on average (131% of their mean size), and too low in each. Most of that error is diamond's, as silicon has almost no barrier.", "In 94 random steps of this kind, a second search with two to four times the tries found a path more than 0.1 eV lower, or one with no barrier, in 6, where barriers averaged 1.0 eV. Six slower ones hadn't ended, and neither search can find a mechanism that wasn't among its routes.", "On our structures, mostly of non-metals, VASP's single points repeated 133 of r²SCAN+rVV10's barriers to 0.008 eV on average (1% of their mean size), and 159 reaction energies to 0.012 eV (1%). A finer k-mesh moved such values by under 0.01 eV on average (under 1%), and by 0.17 eV at most.", "Energies are electronic ones, extrapolated to no smearing, with no zero-point, thermal or entropy terms and no spin–orbit coupling. They hold for this slab and coverage, and the slab's size wasn't varied for this case."], "reacting_bonds": {"site_and_mechanism": "the radical bonds to the H atom", "bonds_to_form": ["Si161–H159"], "bonds_to_break": ["Ge11–H159"]}, "outcome": "No barrier was found along this path. DFT followed it downhill to the reacted state. It starts 0.07 eV below the reactants apart, with the gas's nearest atom 3.2 Å from one of the surface's. The path's largest rise is from the path's end to the products apart.", "values": [{"quantity": "barrier from the path's start to its end", "definition": "No saddle was found, in r²SCAN+rVV10. The other methods didn't test that.", "eV": {"r²SCAN+rVV10": 0.0}}, {"quantity": "largest rise", "definition": "Each method's own largest rise from one state to a later one, between the reactants and the products, among the states that it calculated. In r²SCAN+rVV10 it's from the path's end to the products apart.", "eV": {"r²SCAN+rVV10": 0.22, "CCSD(T) on a cluster": 0.28, "HSE06-D3(BJ)": 0.33, "rev-vdW-DF2": 0.22, "RPBE": 0.0, "ωB97M-V on a cluster": 0.3}, "agreement": "The slab's 3 methods with dispersion span 0.11 eV, or 50% of r²SCAN+rVV10's value.", "zero_point_term_to_add_eV": {"r²SCAN+rVV10": -0.03}}, {"quantity": "reaction energy", "definition": "The energy of the products apart less that of the reactants apart. It's negative where the step releases energy. The surface after was relaxed from this path's end, and may not be in its lowest form.", "eV": {"r²SCAN+rVV10": -0.78, "CCSD(T) on a cluster": -0.84, "HSE06-D3(BJ)": -0.81, "rev-vdW-DF2": -0.86, "RPBE": -0.86, "ωB97M-V on a cluster": -0.92}, "agreement": "The slab's 3 methods with dispersion agree on the sign, and span 0.08 eV, or 10% of r²SCAN+rVV10's value. RPBE, without dispersion, has the same sign as r²SCAN+rVV10.", "zero_point_term_to_add_eV": {"r²SCAN+rVV10": 0.07}}, {"quantity": "reaction energy before anything leaves", "definition": "The energy of the path's end less that of the reactants apart.", "eV": {"r²SCAN+rVV10": -0.99, "CCSD(T) on a cluster": -1.12, "HSE06-D3(BJ)": -1.14, "rev-vdW-DF2": -1.08, "RPBE": -0.69, "ωB97M-V on a cluster": -1.22}, "agreement": "The slab's 3 methods with dispersion agree on the sign, and span 0.15 eV, or 15% of r²SCAN+rVV10's value. RPBE, without dispersion, has the same sign as r²SCAN+rVV10.", "zero_point_term_to_add_eV": {"r²SCAN+rVV10": 0.1}}, {"quantity": "desorption energy of what leaves", "definition": "The energy of the products apart less that of the path's end. It includes the surface's relaxation afterwards, and no barrier to it was searched for.", "eV": {"r²SCAN+rVV10": 0.22, "CCSD(T) on a cluster": 0.28, "HSE06-D3(BJ)": 0.33, "rev-vdW-DF2": 0.22, "RPBE": -0.17, "ωB97M-V on a cluster": 0.3}, "agreement": "The slab's 3 methods with dispersion agree on the sign, and span 0.11 eV, or 50% of r²SCAN+rVV10's value. RPBE, without dispersion, has the opposite sign to r²SCAN+rVV10.", "zero_point_term_to_add_eV": {"r²SCAN+rVV10": -0.03}}], "states": {"about": "All of these are r²SCAN+rVV10's, unless a key names another method. An atom's number is its place in the cell, and a bonded neighbour is any atom within about 1.3 times the sum of the covalent radii, which at a saddle can be a mere contact. Energies count from the surface before the step, with any arriving gas far away. Stiff vibrations are the harmonic ones above 1300 cm⁻¹, of the atoms around the reacting bonds alone. Bader's charges are left out where their basins were doubtful, and on a slab with covalent bonds between like atoms, where their signs can mislead. Löwdin's are on another scale, and are too positive by the electrons that their orbitals miss, as their mean shows. Atoms' moments are Hirshfeld's. A slab's gap and edges are those of the whole thin slab at its k-points, surface states and underside included, so they aren't the material's own. Those points omit Γ, so they can overstate even the slab's gap, and serve only to compare states. Where a molecule has no bound empty level, its LUMO is a state of its box. The dipole is the whole cell's, and is positive where its positive end is on top.", "in_order": [{"state": "the surface before the step", "is": "a minimum", "lengths_Å": {"Ge11–H159": 1.54}, "stiff_vibrations_per_cm": [2064, 2160], "bonded_neighbours_Å": {"Ge11": "H159 1.54, Si23 2.39, Si27 2.39, Si12 2.45", "H159": "Ge11 1.54"}, "loewdin_charges_e": {"Ge11": 0.03, "H159": -0.01, "mean of all atoms": 0.04}, "gap_eV": {"r²SCAN+rVV10": 1.98, "HSE06-D3(BJ)": 2.44}, "band_edges_from_the_vacuum_eV": {"r²SCAN+rVV10": {"highest_filled": -5.37, "lowest_empty": -3.39}, "HSE06-D3(BJ)": {"highest_filled": -5.62, "lowest_empty": -3.18}}, "dipole_e_Å": 0.21}, {"state": "the arriving gas", "is": "a molecule of SiH₃", "stiff_vibrations_per_cm": [2203, 2240, 2241], "bonded_neighbours_Å": {"Si161": "H164 1.48, H162 1.48, H163 1.48"}, "loewdin_charges_e": {"Si161": 0.39, "mean of all atoms": 0.05}, "moments_muB": {"molecule": 1.0, "Si161": 0.86}, "homo_lumo_gap_eV": {"r²SCAN+rVV10": 2.72, "HSE06-D3(BJ)": 3.07}}, {"state": "the path's start", "is": "no minimum, but the point from which DFT's free relaxation began, as the potential's search placed it", "energy_eV": -0.07, "lengths_Å": {"Si161–H159": 3.23, "Ge11–H159": 1.54}}, {"state": "the path's end", "is": "a minimum", "energy_eV": -0.99, "lengths_Å": {"Si161–H159": 1.48, "Ge11–H159": 3.43}, "stiff_vibrations_per_cm": [2162, 2215, 2220, 2230, 2233], "bonded_neighbours_Å": {"Ge11": "Si23 2.39, Si27 2.39, Si12 2.45", "H159": "Si161 1.48", "Si161": "H163 1.48, H164 1.48, H162 1.48, H159 1.48"}, "loewdin_charges_e": {"Ge11": -0.05, "H159": -0.11, "Si161": 0.52, "mean of all atoms": 0.04}, "moments_muB": {"cell": 1.0, "Ge11": 0.52}, "gap_eV": {"r²SCAN+rVV10": 1.0, "HSE06-D3(BJ)": 1.37}, "dipole_e_Å": 0.21}, {"state": "the surface after the step", "is": "a minimum", "stiff_vibrations_per_cm": [2161], "bonded_neighbours_Å": {"Ge11": "Si23 2.39, Si27 2.39, Si12 2.45"}, "loewdin_charges_e": {"Ge11": -0.05, "mean of all atoms": 0.04}, "moments_muB": {"cell": 1.0, "Ge11": 0.56}, "gap_eV": {"r²SCAN+rVV10": 1.03, "HSE06-D3(BJ)": 1.39}, "band_edges_from_the_vacuum_eV": {"r²SCAN+rVV10": {"highest_filled": -5.11, "lowest_empty": -4.08}, "HSE06-D3(BJ)": {"highest_filled": -5.28, "lowest_empty": -3.9}}, "dipole_e_Å": 0.2}, {"state": "the leaving gas", "is": "a molecule of SiH₄", "lengths_Å": {"Si161–H159": 1.48}, "stiff_vibrations_per_cm": [2237, 2243, 2243, 2243], "bonded_neighbours_Å": {"H159": "Si161 1.48", "Si161": "H163 1.48, H162 1.48, H159 1.48, H164 1.48"}, "loewdin_charges_e": {"H159": -0.08, "Si161": 0.56, "mean of all atoms": 0.05}, "homo_lumo_gap_eV": {"r²SCAN+rVV10": 8.81, "HSE06-D3(BJ)": 9.0}}]}, "structures": {"about": "Positions in Å of the reacting groups and the atoms that hold them, with the vacuum along +z. The slab is periodic in its plane, so two bonded atoms may be printed a cell apart. The minima and saddles are r²SCAN+rVV10's.", "the path's start": "Ge11 8.40 7.69 15.03; Si12 10.85 7.69 15.00; Si23 7.79 5.75 13.77; Si27 7.79 9.63 13.77; H159 7.86 7.68 16.47; Si161 7.51 7.55 19.68; H162 6.53 6.45 19.54; H163 6.84 8.87 19.71; H164 8.37 7.36 20.87", "the path's end": "Ge11 8.42 7.69 15.00; Si12 10.87 7.69 14.99; Si23 7.79 5.74 13.77; Si27 7.78 9.64 13.77; H159 5.78 5.91 16.27; Si161 6.05 6.48 17.62; H162 4.98 6.05 18.55; H163 6.06 7.96 17.53; H164 7.36 6.00 18.11"}, "run_times": ["relaxations with the learned potential PET-MAD and D3(BJ) (160 atoms): 20 s on 8 vCPUs (Intel Xeon).", "search for the step's paths with the learned potential PET-MAD and D3(BJ) (164 atoms): 1,902 s on 16 vCPUs (Intel Xeon).", "r²SCAN+rVV10 relaxation in our DFT code, with the learned potential PET-MAD choosing the steps, 3 runs (159 to 164 atoms): 52 to 518 s each on 16 vCPUs (AMD EPYC).", "r²SCAN+rVV10 single point in our DFT code, with a search for lower electronic states, 5 runs (159 to 164 atoms): 114 to 351 s each on 16 vCPUs (AMD EPYC).", "r²SCAN+rVV10 relaxation of a molecule in our DFT code, with the learned potential PET-MAD choosing the steps, 2 runs (4 to 5 atoms): 26 to 36 s each on 8 vCPUs (AMD EPYC).", "r²SCAN+rVV10 single point of a molecule in our DFT code, with a search for lower electronic states, 2 runs (4 to 5 atoms): 18 to 32 s each on 8 vCPUs (AMD EPYC).", "r²SCAN+rVV10 search for saddles and their ends in our DFT code, with the learned potential PET-MAD choosing the steps (164 atoms): 1,056 s on 16 vCPUs (AMD EPYC).", "rev-vdW-DF2 single point of a molecule in our DFT code, with a search for lower electronic states, 2 runs (4 to 5 atoms): 13 to 16 s each on 8 vCPUs (AMD EPYC).", "RPBE single point of a molecule in our DFT code, with a search for lower electronic states, 2 runs (4 to 5 atoms): 8 s each on 8 vCPUs (AMD EPYC).", "HSE06-D3(BJ) single point of a molecule in our DFT code, with a search for lower electronic states, 2 runs (4 to 5 atoms): 10 to 21 s each on 8 vCPUs (AMD EPYC).", "rev-vdW-DF2 single point in our DFT code, with a search for lower electronic states (160 atoms): 94 s on 16 vCPUs (AMD EPYC).", "RPBE single point in our DFT code, with a search for lower electronic states (160 atoms): 91 s on 16 vCPUs (AMD EPYC).", "HSE06-D3(BJ) single point in our DFT code, with a search for lower electronic states (160 atoms): 21 s on one H200.", "rev-vdW-DF2 single points on 2 structures in our DFT code, with a search for lower electronic states (164 atoms): 346 s on 16 vCPUs (AMD EPYC).", "RPBE single points on 2 structures in our DFT code, with a search for lower electronic states (164 atoms): 261 s on 16 vCPUs (AMD EPYC).", "HSE06-D3(BJ) single points on 2 structures in our DFT code, with a search for lower electronic states (164 atoms): 45 s on one H200.", "r²SCAN+rVV10 force constants by finite differences in our DFT code, 3 runs (159 to 164 atoms): 641 to 3,996 s each on 16 vCPUs (AMD EPYC, Intel Xeon).", "r²SCAN+rVV10 force constants by finite differences in our DFT code, 2 runs (4 to 5 atoms): 93 to 109 s each on 8 vCPUs (AMD EPYC, Intel Xeon).", "single points of a molecule or a capped cluster in HSE06-D3(BJ), ωB97M-V, r²SCAN+rVV10, in a triple-zeta basis, in our DFT code, 5 runs (4 to 18 atoms): 4 to 17 s each on 8 vCPUs (AMD EPYC, Intel Xeon).", "CCSD(T) of a molecule or a capped cluster in a triple-zeta basis, with MP2 in a quadruple-zeta one, in our DFT code, 4 runs (4 to 14 atoms): 3 to 213 s each on 8 vCPUs (AMD EPYC, Intel Xeon).", "CCSD(T) of a molecule or a capped cluster in a triple-zeta basis, with MP2 in a quadruple-zeta one, in our DFT code (18 atoms): 170 s on 16 vCPUs (AMD EPYC)."]}